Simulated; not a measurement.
{"formula": "C16H13ClO2", "space_group": "P2_1", "property": "effective masses", "method": {"name": "r²SCAN+rVV10 without spin–orbit coupling or phonons, as the bare bands' conductivity masses, averaged over each edge's carriers at 300 K", "program": "The DFT code and BoltzTraP2 26.3.1"}, "notes": ["A carrier's mass is the harmonic mean over directions.", "The distance to the next band is the least at one k-point, among the states within 0.1 eV of the edge.", "Values are capped at 50 mₑ. A heavier mass is only rough, and the interpolation's noise can make it far too light.", "Coordinates of k are in the reciprocal axes of the conventional cell.", "The remaining notes are on the crystal's structure and ground state.", "In a crystal of molecules, the gap in r²SCAN+rVV10 was typically 35 to 45% narrower than by G₀W₀ in our tests."], "values": {"electron_mass_mₑ": 7.6, "electron_masses_by_direction_mₑ": {"along b": 2.9, "along a": 23, "normal to the ab plane": "over 50"}, "electron_density_of_states_mass_mₑ": 8.2, "effective_density_of_conduction_states_at_300_K_per_cm3": 5.9e+20, "conduction_bottom_at": "zone-boundary point k = (0, 0.5, 0)", "distance_to_the_next_conduction_band_eV": 0.0, "hole_mass_mₑ": 3.8, "hole_masses_by_direction_mₑ": {"along b": 1.3, "along a": "over 50", "normal to the ab plane": "over 50"}, "hole_density_of_states_mass_mₑ": 6.3, "effective_density_of_valence_states_at_300_K_per_cm3": 4e+20, "valence_top_at": "zone-boundary point k = (0.5, 0, 0)", "distance_to_the_next_valence_band_eV": 0.0}, "structure": {"cell": {"a": 10.246, "b": 3.765, "c": 16.68, "beta": 107.15}, "sites": [["C", "2a", 0.0057, 0.0103, 0.2502], ["C", "2a", 0.1087, 1, 0.4063], ["C", "2a", 0.1159, 0.3663, 0.7537], ["C", "2a", 0.114, 0.0968, 0.3261], ["C", "2a", 0.1312, 0.5619, 0.0683], ["C", "2a", 0.2153, 0.2716, 0.8346], ["C", "2a", 0.2186, 0.0763, 0.4752], ["C", "2a", 0.2305, 0.271, 0.3184], ["C", "2a", 0.3348, 0.2488, 0.4681], ["C", "2a", 0.3395, 0.3446, 0.3886], ["C", "2a", 0.3592, 0.2257, 0.8367], ["C", "2a", 0.3613, 0.6917, 0.1461], ["C", "2a", 0.4104, 0.3483, 0.7724], ["C", "2a", 0.4106, 0.5551, 0.0826], ["C", "2a", 0.4509, 0.0756, 0.9079], ["C", "2a", 0.4519, 0.8315, 0.2192], ["H", "2a", 0.027, 0.0673, 0.1913], ["H", "2a", 0.0219, 0.8583, 0.415], ["H", "2a", 0.0314, 0.6076, 0.0772], ["H", "2a", 0.1435, 0.3144, 0.6969], ["H", "2a", 0.1395, 0.6965, 0.012], ["H", "2a", 0.1488, 0.2785, 0.0626], ["H", "2a", 0.234, 0.3497, 0.2566], ["H", "2a", 0.3434, 0.4695, 0.7165], ["H", "2a", 0.3419, 0.4386, 0.0265], ["H", "2a", 0.4185, 0.3091, 0.5235], ["H", "2a", 0.4292, 0.4776, 0.3812], ["H", "2a", 0.4111, 0.9752, 0.9569], ["H", "2a", 0.4111, 0.9346, 0.2675], ["O", "2a", 0.1795, 0.234, 0.8986], ["O", "2a", 0.2278, 0.7025, 0.1421], ["Cl", "2a", 0.2139, 0.9402, 0.5742]], "relaxed_in": "r²SCAN+rVV10", "starting_structure": "a measured one from the Crystallography Open Database"}, "ground_state": {"method": "r²SCAN+rVV10", "program": "dft", "energy_above_hull_meV_per_atom": 221, "magnetic_order": "none"}, "notes_on_the_results": {"notes": ["Electrons, whose edge lies at the zone-boundary point k = (0, 0.5, 0): 2.86 mₑ along b, 23.3 along a and 1600 normal to the ab plane, with a harmonic mean of 7.63. Their density-of-states mass, with all bands and valleys, is 8.24 mₑ. Two bands meet at the edge, to within 5 meV.", "Holes, whose edge lies at the zone-boundary point k = (0.5, 0, 0): 1.28 mₑ along b, 79 along a and 6500 normal to the ab plane, with a harmonic mean of 3.77. Their density-of-states mass, with all bands and valleys, is 6.33 mₑ. At the edge's own wavevector, the next band lies 0.03 eV lower. Among the states within 0.1 eV of the edge, that vertical distance falls to zero.", "The remaining notes are on the crystal's structure and ground state.", "Its volume ends 5% smaller than in the measured structure from which it began. The calculation leaves out thermal and zero-point expansion."], "on_the_method": {"known_error": "We have no test on crystals of molecules or on bands as narrow as its electrons' and holes', whose masses depend strongly on the functional, and whose real carriers often hop as small polarons."}}, "run_times": {"this_property": ["r²SCAN+rVV10 single point with band energies, 6 runs (64 atoms, 16 k-points): from 22 s (bands at 1 k-point) to 2.1 min (bands at 158 k-points) on 16 vCPUs, summing to 6.5 min.", "BoltzTraP2, band interpolation and Boltzmann transport (64 atoms, 6 bands, 403 irreducible k-points): 4 s on 4 vCPUs (Intel Xeon).", "Together these used 1.7 vCPU-hours."]}}